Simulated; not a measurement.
{"formula": "FrNp3O9", "space_group": "P-1", "property": "magnetic ground state among collinear orders", "method": {"name": "r²SCAN+U (U = 1 eV on Np)", "program": "dft", "known_error": "Our tests don't give its error for the magnetic order of a compound of Np or Pu, and it can choose the wrong order, or give one to a crystal that really has none."}, "notes": ["The moments are spins alone, and a site's is that within a sphere whose radius is about 0.4 of its atom's shortest bond.", "A label such as Np2 counts that element's sites, in the structure's order.", "The values with spin–orbit coupling rest on a further run, with no atom moved and the spins started along c. All the others leave it out. A small change in an actinide's spin doesn't show that the coupling matters little.", "Nearly all the compounds of Fr from which the hull is built are copies of like elements' compounds, so a missing competing phase is likelier than usual.", "The moments on neptunium are the spins alone, without the orbital moment, which opposes the spin and is usually as large or larger. The real moments on neptunium, and their order, may be quite different, or they may vanish.", "With spin–orbit coupling a gap in r²SCAN+U is usually too narrow, so it needn't be nearer the real one than the gap without.", "With a U, an order of the f orbitals can distort a crystal far more than it really does."], "caution": "Some of these results are doubtful; see the notes after them.", "structure": {"cell": {"a": 4.152, "b": 7.98, "c": 8.032, "alpha": 60.75, "beta": 89.83, "gamma": 89.68}, "sites": [["Fr", "1a", 0, 0, 0], ["Np", "1e", 0.5, 0.5, 0], ["Np", "1f", 0.5, 0, 0.5], ["Np", "1h", 0.5, 0.5, 0.5], ["O", "1b", 0, 0, 0.5], ["O", "1c", 0, 0.5, 0], ["O", "1g", 0, 0.5, 0.5], ["O", "2i", 0.4946, 0.212, 0.5891], ["O", "2i", 0.4987, 0.5943, 0.1774], ["O", "2i", 0.4997, 0.1956, 0.2279]], "relaxed_in": "r²SCAN+U (U = 1 eV on Np)", "starting_structure": "a guess, made by putting other elements into another crystal's structure, with its cell estimated from like compounds, by learned potentials and a fit to DFT's volumes"}, "values": {"magnetic_order": "antiferromagnetic", "kind_of_order_is_decided_in_this_method": true, "net_moment_μB_per_formula_unit": 0.0, "site_moments_μB": {"Np2": [1.04, -1.04], "Np1": [0.99, -0.99], "Np3": [1.8, -1.8], "O5": [0.05, -0.05]}, "with_spin_orbit": {"sizes_of_spin_moments_μB": {"Np": {"from": 0.93, "to": 1.63}}}, "without_it_on_the_same_k_points": {"sizes_of_spin_moments_μB": {"Np": {"from": 0.99, "to": 1.8}}}, "list_of_orders": [{"order": "the ground state's order (spins opposed in all of the Np2–Np3 pairs at 3.99 Å, none of the Np1–Np3 pairs at 4.02 Å, all of the Np1–Np2 pairs at 4.05 Å and all of the Np2–Np2 pairs at 4.15 Å)", "energy_meV_per_magnetic_atom": -22}, {"order": "spins opposed in all of the Np2–Np3 pairs at 3.99 Å, half of the Np1–Np3 pairs at 4.02 Å, half of the Np1–Np2 pairs at 4.05 Å and all of the Np2–Np2 pairs at 4.15 Å", "energy_meV_per_magnetic_atom": -18.7}, {"order": "spins opposed in half of the Np2–Np3 pairs at 3.99 Å, half of the Np1–Np3 pairs at 4.02 Å, all of the Np1–Np2 pairs at 4.05 Å and all of the Np2–Np2 pairs at 4.15 Å", "energy_meV_per_magnetic_atom": -18.1}, {"order": "parallel spins", "energy_meV_per_magnetic_atom": 0}]}, "ground_state": {"method": "r²SCAN+U", "program": "dft", "energy_above_hull_meV_per_atom": 0}, "notes_on_the_results": {"notes": ["By their coarse meshes of k-points, the list's energies can be several meV off.", "The crystal's structure is within 0.1 Å of space group P2/m.", "The crystal's relaxation began in space group P6/mmm with 13 atoms in the primitive cell, and didn't keep that symmetry.", "Spins are opposed in all of the Np2–Np3 pairs at 3.99 Å and in none of the Np1–Np3 pairs at 4.02 Å. The spins form alternating (1 −2 0) layers, 2.7 Å apart. In the usual hexagonal axes of the undistorted crystal, they are (201) layers. The pairs that O bridges at over 140° are Np–O–Np at 3.99 to 4.15 Å (145 to 180°), all opposed; and Np–O–Np at 4.02 Å (143°), all parallel.", "This is the lowest state found from 21 collinear starts. The list's distances and energies, per Np, are from rougher runs with fewer k-points, on the structure relaxed from parallel spins. With the two compared states relaxed and with the full k-points, this state lies 22 meV per Np below parallel spins. The list leaves out further states, from −16.8 up.", "The electrons with a U may settle in several states, and this is the lowest that a search found in this cell. The orbitals with a U have less symmetry than the starting structure, and the atoms were free to follow."]}}